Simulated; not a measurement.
{"series": "Exchange of X in BX3 with NH3, in the gas", "what_changes": "the ligand X", "about": "These values are gathered from the members' own records, and the series may have further members that aren't given here. A pair of members is compared in the methods that have both. The methods disagree on it if two put it in opposite orders, each by more than any stated margin, and it's otherwise too close to tell if one is within that margin. Signs are counted likewise. A percentage is null where the mean size is within the margin. Agreement between methods doesn't show that they're right.", "quantities": [{"quantity": "the reaction's enthalpy at 298 K, in kJ/mol", "methods_and_checks": ["Single points, in Gaussian bases, on PBE0-D3(BJ) structures, with shared vibrational and spin–orbit terms. CCSD(T) is in a triple-zeta basis, with MP2's correction to quadruple zeta. A member may never have been made. The check that follows covers only the members that are marked as within it. On 30 measured exchange enthalpies (nearly all the mean, per ligand, of replacing all of a centre's halides, methyls or hydrides with HF or water), ωB97M-V is off by a mean of 5 kJ/mol (11%), and passes the marks that were set beforehand."], "members": [{"member": "BH3 (X = H)", "ωB97M-V": -139.0, "PBE0-D3(BJ)": -140.4, "r²SCAN-D4": -145.2, "ωB97M(2)": -138.7, "CCSD(T)": -136.3}, {"member": "BMe3 (X = Me)", "ωB97M-V": -126.6, "PBE0-D3(BJ)": -125.4, "r²SCAN-D4": -127.5, "ωB97M(2)": -129.2, "CCSD(T)": -128.4}, {"member": "BEt3 (X = Et)", "ωB97M-V": -125.8, "PBE0-D3(BJ)": -125.5, "r²SCAN-D4": -127.7, "ωB97M(2)": -128.8, "CCSD(T)": -127.9}, {"member": "BF3 (X = F)", "ωB97M-V": 21.4, "PBE0-D3(BJ)": 18.1, "r²SCAN-D4": 24.8, "ωB97M(2)": 21.6, "CCSD(T)": 24.2}, {"member": "BCl3 (X = Cl)", "ωB97M-V": -54.5, "PBE0-D3(BJ)": -52.2, "r²SCAN-D4": -50.5, "ωB97M(2)": -53.7, "CCSD(T)": -52.9}, {"member": "BBr3 (X = Br)", "ωB97M-V": -69.5, "PBE0-D3(BJ)": -64.1, "r²SCAN-D4": -63.7, "ωB97M(2)": -65.6, "CCSD(T)": -63.9}, {"member": "B(NEtMe)3 (X = NEtMe, ethylmethylamido)", "ωB97M-V": 0.2, "PBE0-D3(BJ)": -1.6, "r²SCAN-D4": -0.9, "ωB97M(2)": 1.1, "CCSD(T)": 2.3}, {"member": "B(NEt2)3 (X = NEt2, diethylamido)", "ωB97M-V": -1.5, "PBE0-D3(BJ)": -4.5, "r²SCAN-D4": -3.3, "ωB97M(2)": -0.9, "CCSD(T)": 0.3}, {"member": "B(OMe)3 (X = OMe, methoxo)", "ωB97M-V": 35.9, "PBE0-D3(BJ)": 31.6, "r²SCAN-D4": 36.7, "ωB97M(2)": 36.8, "CCSD(T)": 38.7}, {"member": "B(OEt)3 (X = OEt, ethoxo)", "ωB97M-V": 37.8, "PBE0-D3(BJ)": 33.4, "r²SCAN-D4": 38.0, "ωB97M(2)": 38.1, "CCSD(T)": 40.7}, {"member": "B(OiPr)3 (X = OiPr, isopropoxo)", "ωB97M-V": 41.2, "PBE0-D3(BJ)": 36.1, "r²SCAN-D4": 40.9, "ωB97M(2)": 41.7, "CCSD(T)": 43.9}, {"member": "B(OtBu)3 (X = OtBu, tert-butoxo)", "ωB97M-V": 41.2, "PBE0-D3(BJ)": 34.9, "r²SCAN-D4": 39.6, "ωB97M(2)": 40.5, "CCSD(T)": 42.8}], "agreement": {"margin": 4.0, "all methods": {"on_each_member's_sign": {"agree": 10, "disagree": 0, "too_close_to_tell": 2}, "on_each_pair's_order": {"agree": 59, "disagree": 0, "too_close_to_tell": 7}}, "PBE0-D3(BJ) against ωB97M-V": {"on_each_member's_sign": {"agree": 10, "disagree": 0, "too_close_to_tell": 2}, "on_each_pair's_order": {"agree": 59, "disagree": 0, "too_close_to_tell": 7}, "mean_difference": -1.7, "mean_absolute_difference_as_percent_of_the_mean_size": 5.6, "mean_absolute_difference_in_changes_between_members_as_percent_of_their_mean_size": 4.9}, "r²SCAN-D4 against ωB97M-V": {"on_each_member's_sign": {"agree": 10, "disagree": 0, "too_close_to_tell": 2}, "on_each_pair's_order": {"agree": 59, "disagree": 0, "too_close_to_tell": 7}, "mean_difference": 0.0333, "mean_absolute_difference_as_percent_of_the_mean_size": 4.0, "mean_absolute_difference_in_changes_between_members_as_percent_of_their_mean_size": 4.4}, "ωB97M(2) against ωB97M-V": {"on_each_member's_sign": {"agree": 10, "disagree": 0, "too_close_to_tell": 2}, "on_each_pair's_order": {"agree": 59, "disagree": 0, "too_close_to_tell": 7}, "mean_difference": 0.175, "mean_absolute_difference_as_percent_of_the_mean_size": 2.1, "mean_absolute_difference_in_changes_between_members_as_percent_of_their_mean_size": 2.3}, "CCSD(T) against ωB97M-V": {"on_each_member's_sign": {"agree": 10, "disagree": 0, "too_close_to_tell": 2}, "on_each_pair's_order": {"agree": 60, "disagree": 0, "too_close_to_tell": 6}, "mean_difference": 1.89, "mean_absolute_difference_as_percent_of_the_mean_size": 4.4, "mean_absolute_difference_in_changes_between_members_as_percent_of_their_mean_size": 2.7}}}, {"quantity": "the saddle point's enthalpy over the separate reactants at 298 K, in kJ/mol", "methods_and_checks": ["Single points, in Gaussian bases, on PBE0-D3(BJ) structures, with shared vibrational and spin–orbit terms. CCSD(T) is in a triple-zeta basis, with MP2's correction to quadruple zeta. A member may never have been made. The check that follows covers only the members that are marked as within it. A check on 9 measured activation energies (of β-hydride elimination from alkyls of B, Al and Ga, and of the decay of SiH4, Si2H6 and GeH4) missed its marks, as only 5 gave a saddle in PBE0. With ωB97M-V added for such saddles, 9 of the same cases give one, and ωB97M-V is off by a mean of 10 kJ/mol (6.3%), and most on Si2H6, whose saddle lies under its products. Its changes between like molecules are 83% off, and too few are clear for a verdict. Any complex of the two reactants isn't calculated here. Where a Lewis acid meets a base such as NH3 or H2O, the barrier from their complex can be higher by 100 kJ/mol or more."], "members": [{"member": "BH3 (X = H)", "ωB97M-V": 28.6, "PBE0-D3(BJ)": 6.1, "r²SCAN-D4": 8.2, "ωB97M(2)": 32.9, "CCSD(T)": 38.2}, {"member": "BMe3 (X = Me)", "ωB97M-V": 95.1, "PBE0-D3(BJ)": 79.3, "r²SCAN-D4": 81.4, "ωB97M(2)": 97.0, "CCSD(T)": 97.0}, {"member": "BEt3 (X = Et)", "ωB97M-V": 91.3, "PBE0-D3(BJ)": 75.8, "r²SCAN-D4": 78.2, "ωB97M(2)": 92.4, "CCSD(T)": 91.7}, {"member": "BF3 (X = F)", "ωB97M-V": 58.0, "PBE0-D3(BJ)": 50.4, "r²SCAN-D4": 48.8, "ωB97M(2)": 63.1, "CCSD(T)": 68.6}, {"member": "BCl3 (X = Cl)", "ωB97M-V": 17.9, "PBE0-D3(BJ)": 5.8, "r²SCAN-D4": 4.5, "ωB97M(2)": 21.7, "CCSD(T)": 23.7}, {"member": "BBr3 (X = Br)", "ωB97M-V": 0.7, "PBE0-D3(BJ)": -11.2, "r²SCAN-D4": -11.9, "ωB97M(2)": 3.4, "CCSD(T)": 5.8}, {"member": "B(NEtMe)3 (X = NEtMe, ethylmethylamido)", "ωB97M-V": 117.9, "PBE0-D3(BJ)": 109.6, "r²SCAN-D4": 109.9, "ωB97M(2)": 121.0, "CCSD(T)": 119.5}, {"member": "B(NEt2)3 (X = NEt2, diethylamido)", "ωB97M-V": 119.7, "PBE0-D3(BJ)": 112.0, "r²SCAN-D4": 112.2, "ωB97M(2)": 123.7}, {"member": "B(OMe)3 (X = OMe, methoxo)", "ωB97M-V": 102.8, "PBE0-D3(BJ)": 92.9, "r²SCAN-D4": 93.8, "ωB97M(2)": 105.9, "CCSD(T)": 106.5}, {"member": "B(OEt)3 (X = OEt, ethoxo)", "ωB97M-V": 101.8, "PBE0-D3(BJ)": 92.4, "r²SCAN-D4": 93.0, "ωB97M(2)": 104.6, "CCSD(T)": 105.5}, {"member": "B(OiPr)3 (X = OiPr, isopropoxo)", "ωB97M-V": 106.8, "PBE0-D3(BJ)": 97.3, "r²SCAN-D4": 98.4, "ωB97M(2)": 110.7, "CCSD(T)": 110.8}, {"member": "B(OtBu)3 (X = OtBu, tert-butoxo)", "ωB97M-V": 112.2, "PBE0-D3(BJ)": 104.0, "r²SCAN-D4": 105.1, "ωB97M(2)": 116.4, "CCSD(T)": 116.3}], "agreement": {"margin": 4.0, "all methods": {"on_each_member's_sign": {"agree": 11, "disagree": 1}, "on_each_pair's_order": {"agree": 60, "disagree": 0, "too_close_to_tell": 6}}, "PBE0-D3(BJ) against ωB97M-V": {"on_each_member's_sign": {"agree": 11, "disagree": 0, "too_close_to_tell": 1}, "on_each_pair's_order": {"agree": 61, "disagree": 0, "too_close_to_tell": 5}, "mean_difference": -11.5, "mean_absolute_difference_as_percent_of_the_mean_size": 14.5, "mean_absolute_difference_in_changes_between_members_as_percent_of_their_mean_size": 10.2}, "r²SCAN-D4 against ωB97M-V": {"on_each_member's_sign": {"agree": 11, "disagree": 0, "too_close_to_tell": 1}, "on_each_pair's_order": {"agree": 61, "disagree": 0, "too_close_to_tell": 5}, "mean_difference": -10.9, "mean_absolute_difference_as_percent_of_the_mean_size": 13.8, "mean_absolute_difference_in_changes_between_members_as_percent_of_their_mean_size": 8.9}, "ωB97M(2) against ωB97M-V": {"on_each_member's_sign": {"agree": 11, "disagree": 0, "too_close_to_tell": 1}, "on_each_pair's_order": {"agree": 62, "disagree": 0, "too_close_to_tell": 4}, "mean_difference": 3.33, "mean_absolute_difference_as_percent_of_the_mean_size": 4.2, "mean_absolute_difference_in_changes_between_members_as_percent_of_their_mean_size": 2.8}, "CCSD(T) against ωB97M-V": {"on_each_member's_sign": {"agree": 10, "disagree": 0, "too_close_to_tell": 1}, "on_each_pair's_order": {"agree": 51, "disagree": 0, "too_close_to_tell": 4}, "mean_difference": 4.59, "mean_absolute_difference_as_percent_of_the_mean_size": 6.1, "mean_absolute_difference_in_changes_between_members_as_percent_of_their_mean_size": 7.5}}}]}